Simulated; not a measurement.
{"formula": "AuSnBi2", "space_group": "P4/nmm", "property": "Mössbauer parameters", "of": {"nucleus": "197Au"}, "method": {"name": "r²SCAN+rVV10", "program": "dft", "known_error": "Those of linear gold(I) were 11 to 38% too small, and those of square-planar gold(III) up to 1.9 mm/s off, most of all where the measured one is near zero."}, "notes": ["Spin–orbit coupling is left out, which can move the gradients at and beside Au, Sn and Bi. In our tests it moved some heavy elements' by next to nothing, and Bi's in Bi₂Se₃ by over half.", "The line was fitted to shifts from −1.47 to +2.45 mm/s, so one outside that range may be further off."], "structure": {"origin_choice": 2, "cell": {"a": 3.983, "c": 14.395}, "sites": [["Au", "2c", 0.25, 0.25, 0.1089], ["Sn", "2c", 0.25, 0.25, 0.916], ["Bi", "2c", 0.25, 0.25, 0.3056], ["Bi", "2c", 0.25, 0.25, 0.5951]], "relaxed_in": "r²SCAN+rVV10", "starting_structure": "a calculated one from the Alexandria database"}, "values": {"sites": {"Au": {"isomer_shift_mm_per_s": null, "quadrupole_splitting_mm_per_s": -1.36, "Vzz_1e21_V_per_m2": -12.9, "asymmetry": 0.04, "Vzz_axis": "along c (along its bonds to Bi and Sn)"}}}, "ground_state": {"method": "r²SCAN+rVV10", "program": "dft", "energy_above_hull_meV_per_atom": 104, "magnetic_order": "none"}, "notes_on_the_results": {"notes": ["The parameters are for atoms at rest. Velocities are for the γ ray of 77.3 keV. The splitting has the sign of eQVzz, for the ground level's tabulated quadrupole moment Q of +547 mb (Stone, IAEA, INDC(NDS)-0833, 2021).", "At Au the isomer shift comes out as +4.45 mm/s.", "By Löwdin's projections in the DFT code, Au's d orbitals hold 9.60 electrons, and dxy + dx²−y² − (dxz + dyz)/2 − dz² is +0.01, with z along the axis of Vzz. These counts move charge from anions to cations, so they compare only between sites with like neighbours, and to about 0.03 electron. A positive imbalance makes Vzz more positive, but uneven p orbitals, which aren't counted, often outweigh it.", "The isomer shift is against a source in Pt, from the density at the nucleus by a straight line that is fitted to the measured shifts of 12 sites. It misses those by nearly a fifth of their range, so the shift isn't given as a value.", "The remaining notes are on the crystal's structure and ground state.", "The crystal's relaxation began in space group Pmmn with 8 atoms in the primitive cell, and ended within 0.03 Å of the higher symmetry of space group P4/nmm."]}, "run_times": {"this_property": ["r²SCAN+rVV10 single point with electric field gradients (8 atoms, 1,680 k-points): 2.0 min on 4 vCPUs (Intel Xeon).", "r²SCAN+rVV10 single point with electric field gradients on a coarser k-mesh as a check (8 atoms, 768 k-points): 3.1 min on 4 vCPUs (Intel Xeon).", "r²SCAN+rVV10 single point (8 atoms, 420 k-points): 31 s on 16 vCPUs (Intel Xeon).", "Together these used 29 vCPU-minutes."]}}